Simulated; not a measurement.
{"formula": "Hf2Co3", "space_group": "Cmce", "property": "plasma frequency and Fermi velocity", "method": {"name": "r²SCAN", "program": "The DFT code and BoltzTraP2 26.3.1", "known_error": "In our tests on 28 metals, its plasma frequencies missed the measured ones by 13% in the median and were mostly too high, most of all in the magnets Fe and FeSn, at 1.7 and 2.6 times the measured."}, "notes": ["BoltzTraP2 interpolated the bands from 830 irreducible k-points. The sums over the Fermi surface are at 300 K, without spin–orbit coupling. The plasma frequency is Drude's, unscreened. All electrons are taken to have one mean free path λ, which isn't calculated. Correlations that make electrons heavier are left out.", "These are the figures of the magnetic order that is given, and can change much with that order.", "The remaining notes are on the crystal's structure and ground state.", "r²SCAN puts the magnetic metals Cr, Fe and Co too low in energy beside many of their compounds, so one that has been made can seem unstable, most of all where that element is among its competing phases.", "r²SCAN can give a metal moments that are too large, or that the real one lacks, and can choose the wrong order."], "structure": {"cell": {"a": 5.082, "b": 8.711, "c": 6.721}, "sites": [["Hf", "8f", 0, 0.162, 0.4035], ["Co", "4a", 0, 0, 0], ["Co", "8e", 0.25, 0.3945, 0.25]], "relaxed_in": "r²SCAN", "starting_structure": "a calculated one from the Alexandria database"}, "values": {"plasma_frequency_eV": 2.23, "rms_fermi_velocity_1e5_m_per_s": 2.01, "resistivity_times_mean_free_path_1e-16_ohm_m2": 21.6, "lowest_plasma_frequency_eV": 1.79, "highest_plasma_frequency_eV": 2.84, "resistivity_times_mean_free_path_along_best_axis_1e-16_ohm_m2": 14.0, "resistivity_times_mean_free_path_along_worst_axis_1e-16_ohm_m2": 30.2}, "ground_state": {"method": "r²SCAN", "program": "dft", "energy_above_hull_meV_per_atom": 123, "magnetic_order": "antiferromagnetic"}, "notes_on_the_results": {"notes": ["The plasma frequency is 2.84 eV along c, 1.93 along b and 1.79 along a, with a root mean square of 2.23. On their own k-mesh, these sums have 0.70 states per eV and atom at the Fermi level.", "The resistivity times λ is 14.0 × 10⁻¹⁶ Ω m² along c, 29.0 along b and 30.2 along a, with a harmonic mean of 21.6."]}, "run_times": {"this_property": ["r²SCAN single point with band energies, 13 runs (20 atoms, 288 k-points, spin-polarised): from 58 s (bands at 132 k-points) to 3.8 min (bands at 277 k-points) on 16 vCPUs, summing to 23 min.", "BoltzTraP2, band interpolation and Boltzmann transport, 4 runs (20 atoms): from 8 s (30 bands, 54 irreducible k-points) to 24 s (30 bands, 830 irreducible k-points) on 4 vCPUs, summing to 52 s.", "Together these used 6.3 vCPU-hours."]}}